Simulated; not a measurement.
{"formula": "Ca3NiAl3Si2", "space_group": "P-62m", "property": "orbital make-up of the electronic states", "method": {"name": "r²SCAN, with Löwdin's projections of the states", "program": "our DFT code", "known_error": "In our tests on 61 crystals, our DFT code and VASP agreed within 0.05 eV on a centre and 1 point on a share nine times in ten, but another choice of orbitals often changes a share by 10 to 60% of itself, and typically moves a centre by 0.1 eV, or by 0.3 for an early metal's d and 0.7 for a metal's p."}, "notes": ["Our DFT code projects the states on free atoms' orbitals, made orthogonal by Löwdin's method, and our own script averages over energy, so counts and shares are approximate.", "A shell's centre is the mean energy of the middle 80% of its filled states, over all its element's atoms, and its marks are the means around their 10% and 90% points. Its count includes its share of the bonds, so a formally empty shell has one too.", "Energies are from the Fermi level, and states are counted down to −12 eV, or −17 for Al 3p and Si 3p. A shell may have gaps between its marks, so its centre is a mean and needn't be a level. Weight in a distant band can pull a mark far out, and the centre too.", "Densities of states are of both spins, and are converged to about 5%, except beside narrow peaks and in dips. Those at the Fermi level are averaged over about 0.1 eV, so beside a steep edge they take in its tail.", "The rest of the states lies in shells that aren't named, such as most elements' outer s, or in no orbital, as between the atoms. Most metals' empty p shells aren't projected on, so their neighbours' counts and shares take in part of that weight.", "The empty d shell of Ca is projected on for the shares, and not for the counts.", "The d shell of Ca is wide enough to take in part of the neighbours' states, so its weight at the Fermi level can be too high."], "structure": {"cell": {"a": 6.85, "c": 4.319}, "sites": [["Ca", "3f", 0.4167, 0, 0], ["Ni", "1a", 0, 0, 0], ["Al", "3g", 0.7684, 0, 0.5], ["Si", "2d", "1/3", "2/3", 0.5]], "relaxed_in": "r²SCAN", "starting_structure": "a calculated one from the Alexandria database"}, "values": {"filled_shells": {"Ni 3d": {"electrons_per_atom": 8.9, "centre_eV": -1.51, "lower_mark_eV": -2.2, "upper_mark_eV": -1.0}, "Al 3p": {"electrons_per_atom": 2.5, "centre_eV": -2.76, "lower_mark_eV": -7.2, "upper_mark_eV": -0.3}, "Si 3p": {"electrons_per_atom": 3.6, "centre_eV": -1.98, "lower_mark_eV": -4.7, "upper_mark_eV": -0.5}}, "states_at_the_fermi_level_per_eV_per_atom": 0.35, "mean_states_per_eV_per_atom_in_ranges_from_the_fermi_level": {"−1.5 to 0 eV": 0.87, "−0.3 to 0 eV": 0.63, "0 to 0.3 eV": 0.22, "0 to 1.5 eV": 0.27}, "shares_at_the_fermi_level_percent": {"Al 3p": 30, "Ca 3d": 26, "Si 3p": 23, "Ni 3d": 8, "the rest": 13}, "states_at_the_fermi_level_per_eV_per_atom_of_its_element": {"Ca 3d": 0.27, "Ni 3d": 0.24, "Al 3p": 0.32, "Si 3p": 0.36}}, "ground_state": {"method": "r²SCAN", "program": "our DFT code", "energy_above_hull_meV_per_atom": 68, "magnetic_order": "none"}, "notes_on_the_results": {"notes": ["Within 1.5 eV of the Fermi level the density of states, per eV and atom and averaged over about 0.1 eV, is highest (1.71) at −1.30 eV. It stays above half of that from −1.93 to −0.98 eV, which reaches beyond those 1.5 eV. Within 1.5 eV of the Fermi level it is lowest (0.073) at +0.60 eV."]}, "run_times": {"this_property": ["Our DFT code, r²SCAN single point with density of states, 2 runs (9 atoms, 288 k-points, 1,815-point k-mesh for the density of states): 48 to 49 s each on 4 vCPUs (AMD EPYC).", "Of these, the runs added for the analysis of the shells (methods run: r²SCAN) used 3.2 vCPU-minutes.", "Of these, the runs added for the analysis of the Fermi level (methods run: r²SCAN) used 3.3 vCPU-minutes.", "A calculation may also rest on runs that weren't added for it."]}}